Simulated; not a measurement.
{"formula": "Tl2CuAuCl6", "space_group": "I4/mmm", "property": "spin–orbit splittings at the band edges", "method": {"name": "r²SCAN with spin–orbit coupling", "program": "dft", "known_error": "In our tests on 11 semiconductors with no atom heavier than tellurium, r²SCAN's split-off energies were typically 5% under the measured ones (in Carrier and Wei, arXiv:cond-mat/0403409), while its gaps are usually too narrow, and its spin splittings have had only one test against measurement (Sakano et al., arXiv:1205.3005)."}, "notes": ["The bands, and so the gap, were made self-consistent with spin–orbit coupling, with no atom moved.", "The crystal has an inversion, which with time reversal keeps every level twofold, so no band's spins are split.", "Coordinates of k are in the reciprocal axes of the conventional cell.", "The remaining notes are on the crystal's structure and ground state.", "r²SCAN binds monovalent Cu in halides too weakly against divalent Cu and the metal, by 0.3 to 0.5 eV for each Cu atom in our tests against measurement. So it makes the real CuCl, CuBr and CuI unstable, and halides with less Cu too stable.", "The ground state's two gaps alone don't show whether spin–orbit coupling has inverted the bands.", "r²SCAN+rVV10 puts Cu's and Ag's filled d levels too high, so such a compound's gap is typically 1 to 2 eV too narrow, and can close."], "caution": "Some of these results are doubtful; see the notes after them.", "values": {"r²SCAN_gap_without_the_coupling_eV": 0.07, "r²SCAN_gap_with_the_coupling_eV": 0.09, "valence_top_at": "near k = (0.31, 0, 0.02)", "conduction_bottom_at": "near k = (0.5, 0, 0)", "valence_spin_splitting_meV": 0, "valence_spin_splitting_coefficient_α_eV_Å": 0, "conduction_spin_splitting_meV": 0, "conduction_spin_splitting_coefficient_α_eV_Å": 0}, "structure": {"cell": {"a": 6.913, "c": 10.37}, "sites": [["Tl", "4d", 0, 0.5, 0.25], ["Cu", "2a", 0, 0, 0], ["Au", "2b", 0, 0, 0.5], ["Cl", "4e", 0, 0, 0.2124], ["Cl", "8h", 0.2589, 0.2589, 0]], "relaxed_in": "r²SCAN+rVV10", "starting_structure": "a calculated one from the Alexandria database"}, "ground_state": {"method": "r²SCAN+rVV10", "program": "dft", "energy_above_hull_meV_per_atom": 6, "magnetic_order": "none"}, "notes_on_the_results": {"notes": ["In so narrow a gap the coupling may have inverted the bands, which this calculation doesn't check.", "Without the coupling, neither edge is a threefold level that lies clear of the other bands, so no split-off energy is given."]}, "run_times": {"this_property": ["r²SCAN single point, 2 runs (10 atoms): 8 s (75 k-points) and 18 s (200 k-points) on 4 vCPUs (Intel Xeon).", "r²SCAN single point with band energies, 3 runs (10 atoms, 5×5×5 k-mesh): from 11 s (bands at 15 k-points) to 25 s (bands at 60 k-points) on 4 vCPUs (Intel Xeon), summing to 53 s.", "r²SCAN+SOC single point with band energies (10 atoms, 75 k-points, with a search for the band edges over many further k-points): 16 s on 16 vCPUs (Intel Xeon).", "Together these used 9.5 vCPU-minutes."]}}